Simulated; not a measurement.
{"pair": "Fe–Cu", "atomic_numbers": [26, 29], "series": ["Short-range repulsion between Fe and another atom", "Short-range repulsion between Cu and another atom"], "about": "The energy of two neutral atoms as they're pushed together, over that of the separate atoms in the same method. It sets how an ion scatters and slows in plasma etching, sputtering and implantation. Each value is that of the lowest electronic state found with the nuclei at rest. A real collision can be too fast to stay in that state, and can eject electrons, and in a solid the neighbours change the last few eV.", "method": "All-electron calculations in PySCF, spin-unrestricted, with scalar relativity (spin-free X2C), Gaussian nuclei, density fitting and no spin–orbit coupling. The basis is Dyall's uncontracted all-electron triple-zeta one, to which we added even-tempered diffuse functions, and d and f functions in its gaps. It has no counterpoise correction. Of the functionals, r²SCAN is the main one, and only ωB97M-V has a term for dispersion.", "search": "At each distance r²SCAN searched the spins and the numbers of filled σ, π, δ and φ orbitals, in the like double-zeta basis, with real orbitals and the symmetry C2v. It moved one electron at a time, tried the neighbouring distances' configurations and orbitals, and tried opposite spins on the two atoms. The other methods ranked up to twelve of its configurations within 2 eV of its lowest, in that basis. Its own lowest few and each of theirs were then run in the triple-zeta basis, where each method gives its lowest. They all start from r²SCAN's orbitals, so they can miss a state that it puts higher or lacks, as where Hartree–Fock would part the two spins further, or slide into another of the same symmetry. No solution's stability was tested, so one may be a saddle point, and too high. For each free atom, up to eight within 2 eV were run in every method. A d-block atom was also run from every high-spin filling of its s and d orbitals, and of their hybrids. Under about 100 eV, Hartree–Fock then made a like search of its own for the pair, and gives the lower of its two results. MP2 and CCSD(T) weren't run on that search's states.", "correlated_methods": "CCSD(T) is unrestricted MP2 in the triple-zeta basis, plus the difference between CCSD(T) and MP2 in the double-zeta one, without its highest empty orbitals. For the pair it's the lowest over the configurations that are lowest in r²SCAN, ωB97M-V or MP2. A run with an amplitude over 0.6 has broken down, and isn't counted, for the pair or for an atom. CCSD(T) also needs the same Hartree–Fock determinant in both bases. So under 100 eV it isn't given where a jump in the difference between their MP2 correlation energies suggests otherwise, as at about 0.2% of points. MP2 and CCSD(T) correlate the outer 35 of the 55 electrons, and are given only at distances where a gap still lies between those and the rest. In MP2 tests of four heavy pairs that freeze shallow shells, that raised the repulsion by up to 4% at 20 to 110 eV, and by up to 16% at a few eV.", "formulas": "ZBL, Kr–C and Molière aren't calculations of this pair. They're the general screened Coulomb formulas that simulators of sputtering and implantation use, with the last two on Firsov's screening length, as in SDTrimSP's manual (Mutzke et al., report IPP 2019-02).", "numerical_checks": "A sample of 89 pairs was searched again, about twice as widely. Atoms with open d shells are the hardest to search, and there is one such atom in 39 of those pairs, and two in 14. Of the sample's 1845 distances, the second search was over 0.05 eV lower at 5 (at worst by 0.08 eV, for Mg–La at 2.2 Å, or 4% of its energy of 2.11 eV), and the first at 4 (at worst by 0.12 eV, for Br–Zr at 2 Å, or 7.1% of its energy of -1.67 eV). At 24 test geometries of 12 pairs, a much finer grid, exact integrals on the same density, and dropping fewer nearly dependent functions each moved r²SCAN's repulsion by at most 0.004 eV, and at most 0.7%.", "lab_check": "This sort of pair hasn't been checked against measurements, which we have only for pairs of noble gases. Pairs of noble gases missed our check against 26 curves of 14 pairs, which were fitted to the scattering of fast beams between 1954 and 1974, and mostly come from one review (Leonas, Sov. Phys. Usp. 15, 266 (1973)). At the middles of those curves, from 0.4 to 78 eV, r²SCAN's closest approach is off by a mean 5.4% (the mark was 5%, the signed mean is +3.7% and the worst 13%), CCSD(T)'s by 5.4% and the ZBL formula's by 9.7%. In its changes between pairs, of a mean 0.61 Å, r²SCAN is off by 21% (the mark was a third), with the right sign in 219 of the 222 over 0.1 Å.", "doubts": ["Some of these results are doubtful; see the notes after them."], "free_atoms_in_r²SCAN": {"Fe": {"spin": 4, "highest_filled_level_eV": -4.53}, "Cu": {"spin": 1, "highest_filled_level_eV": -4.91}}, "energies_eV": [{"distance_Å": 0.25, "r²SCAN": 8049.6, "LDA": 8032.1, "PBE0": 8045.5, "ωB97M-V": 8049.8, "Hartree–Fock": 8052.0, "MP2": 8053.8, "CCSD(T)": 8051.5, "ZBL": 8187.8, "Kr–C": 8223.8, "Molière": 8171.9}, {"distance_Å": 0.3, "r²SCAN": 5205.4, "LDA": 5190.6, "PBE0": 5202.7, "ωB97M-V": 5206.3, "Hartree–Fock": 5210.3, "MP2": 5209.9, "CCSD(T)": 5208.3, "ZBL": 5335.0, "Kr–C": 5411.3, "Molière": 5548.6}, {"distance_Å": 0.35, "r²SCAN": 3555.3, "LDA": 3543.0, "PBE0": 3553.1, "ωB97M-V": 3556.4, "Hartree–Fock": 3559.3, "MP2": 3559.7, "CCSD(T)": 3558.3, "ZBL": 3626.4, "Kr–C": 3706.4, "Molière": 3943.7}, {"distance_Å": 0.4, "r²SCAN": 2482.5, "LDA": 2473.5, "PBE0": 2480.7, "ωB97M-V": 2483.6, "Hartree–Fock": 2484.0, "MP2": 2485.8, "CCSD(T)": 2484.2, "ZBL": 2548.0, "Kr–C": 2617.3, "Molière": 2895.6}, {"distance_Å": 0.45, "r²SCAN": 1699.6, "LDA": 1692.6, "PBE0": 1698.2, "ωB97M-V": 1700.4, "Hartree–Fock": 1699.5, "MP2": 1701.9, "CCSD(T)": 1700.3, "ZBL": 1838.6, "Kr–C": 1893.8, "Molière": 2176.9}, {"distance_Å": 0.5, "r²SCAN": 1186.1, "LDA": 1180.5, "PBE0": 1185.2, "ωB97M-V": 1187.2, "Hartree–Fock": 1185.6, "MP2": 1187.8, "CCSD(T)": 1186.6, "ZBL": 1356.0, "Kr–C": 1398.2, "Molière": 1665.5}, {"distance_Å": 0.6, "r²SCAN": 615.4, "LDA": 612.0, "PBE0": 615.1, "ωB97M-V": 616.7, "Hartree–Fock": 614.9, "MP2": 616.7, "CCSD(T)": 615.8, "ZBL": 776.7, "Kr–C": 800.3, "Molière": 1011.8}, {"distance_Å": 0.7, "r²SCAN": 346.3, "LDA": 343.9, "PBE0": 346.4, "ωB97M-V": 347.7, "Hartree–Fock": 347.3, "MP2": 347.4, "CCSD(T)": 347.1, "ZBL": 468.6, "Kr–C": 482.1, "Molière": 635.7}, {"distance_Å": 0.8, "r²SCAN": 206.0, "LDA": 203.8, "PBE0": 206.5, "ωB97M-V": 207.5, "Hartree–Fock": 209.2, "MP2": 206.6, "CCSD(T)": 207.1, "ZBL": 293.9, "Kr–C": 301.9, "Molière": 408.7}, {"distance_Å": 0.9, "r²SCAN": 125.3, "LDA": 122.9, "PBE0": 126.2, "ωB97M-V": 126.9, "Hartree–Fock": 131.3, "MP2": 125.2, "CCSD(T)": 127.0, "ZBL": 189.9, "Kr–C": 194.7, "Molière": 267.2}, {"distance_Å": 1.0, "r²SCAN": 76.07, "LDA": 73.59, "PBE0": 77.2, "ωB97M-V": 77.77, "Hartree–Fock": 83.51, "MP2": 75.2, "CCSD(T)": 77.9, "ZBL": 125.7, "Kr–C": 128.5, "Molière": 176.9}, {"distance_Å": 1.1, "r²SCAN": 46.31, "LDA": 43.97, "PBE0": 47.51, "ωB97M-V": 48.02, "Hartree–Fock": 53.58, "MP2": 45.67, "CCSD(T)": 47.99, "ZBL": 84.97, "Kr–C": 86.31, "Molière": 118.3}, {"distance_Å": 1.2, "r²SCAN": 28.68, "LDA": 26.3, "PBE0": 29.95, "ωB97M-V": 30.42, "Hartree–Fock": 35.34, "MP2": 29.19, "CCSD(T)": 30.24, "ZBL": 58.47, "Kr–C": 58.78, "Molière": 79.81}, {"distance_Å": 1.3, "r²SCAN": 17.68, "LDA": 15.74, "PBE0": 18.91, "ωB97M-V": 19.36, "Hartree–Fock": 22.87, "MP2": 18.29, "CCSD(T)": 19.23, "ZBL": 40.9, "Kr–C": 40.46, "Molière": 54.21}, {"distance_Å": 1.4, "r²SCAN": 10.35, "LDA": 8.92, "PBE0": 11.53, "ωB97M-V": 11.95, "Hartree–Fock": 15.16, "MP2": 11.73, "CCSD(T)": 11.82, "ZBL": 29.04, "Kr–C": 28.1, "Molière": 37.04}, {"distance_Å": 1.5, "r²SCAN": 5.783, "LDA": 4.501, "PBE0": 6.9, "ωB97M-V": 7.305, "Hartree–Fock": 10.23, "MP2": 7.197, "CCSD(T)": 7.178, "ZBL": 20.9, "Kr–C": 19.65, "Molière": 25.44}, {"distance_Å": 1.6, "r²SCAN": 2.878, "LDA": 1.721, "PBE0": 3.928, "ωB97M-V": 4.316, "Hartree–Fock": 6.975, "MP2": 3.98, "CCSD(T)": 4.2, "ZBL": 15.23, "Kr–C": 13.82, "Molière": 17.55}, {"distance_Å": 1.8, "r²SCAN": -0.178, "LDA": -1.132, "PBE0": 0.72, "ωB97M-V": 0.923, "Hartree–Fock": 3.23, "MP2": 0.402, "CCSD(T)": 0.978, "ZBL": 8.372, "Kr–C": 6.933, "Molière": 8.446}, {"distance_Å": 2.0, "r²SCAN": -1.371, "LDA": -2.147, "PBE0": -0.629, "ωB97M-V": -0.543, "Hartree–Fock": 1.395, "MP2": -1.039, "CCSD(T)": -0.393, "ZBL": 4.784, "Kr–C": 3.528, "Molière": 4.116}], "closest_approach": {"about": "The turning point of a head-on collision with that energy in the centre-of-mass frame, by interpolating each method's energies.", "values": [{"energy_eV": 1, "distance_Å": {"r²SCAN": 1.7, "LDA": 1.636, "PBE0": 1.774, "ωB97M-V": 1.793, "MP2": 1.751, "CCSD(T)": 1.798, "ZBL": 2.622, "Kr–C": 2.382, "Molière": 2.402}, "formulas'_errors_in_%_of_r²SCAN's_distance": {"ZBL": 54.3, "Kr–C": 40.1, "Molière": 41.3}, "of_the_methods_but_Hartree–Fock": {"spread_in_%_of_r²SCAN's_distance": 9.5, "against_ZBL": "all stop the atoms closer together"}}, {"energy_eV": 3, "distance_Å": {"r²SCAN": 1.595, "LDA": 1.548, "PBE0": 1.642, "ωB97M-V": 1.66, "Hartree–Fock": 1.818, "MP2": 1.64, "CCSD(T)": 1.656, "ZBL": 2.176, "Kr–C": 2.049, "Molière": 2.089}, "formulas'_errors_in_%_of_r²SCAN's_distance": {"ZBL": 36.5, "Kr–C": 28.5, "Molière": 31.0}, "of_the_methods_but_Hartree–Fock": {"spread_in_%_of_r²SCAN's_distance": 7.0, "against_ZBL": "all stop the atoms closer together"}}, {"energy_eV": 10, "distance_Å": {"r²SCAN": 1.406, "LDA": 1.381, "PBE0": 1.428, "ωB97M-V": 1.437, "Hartree–Fock": 1.506, "MP2": 1.434, "CCSD(T)": 1.434, "ZBL": 1.739, "Kr–C": 1.693, "Molière": 1.753}, "formulas'_errors_in_%_of_r²SCAN's_distance": {"ZBL": 23.7, "Kr–C": 20.4, "Molière": 24.7}, "of_the_methods_but_Hartree–Fock": {"spread_in_%_of_r²SCAN's_distance": 4.0, "against_ZBL": "all stop the atoms closer together"}}, {"energy_eV": 30, "distance_Å": {"r²SCAN": 1.191, "LDA": 1.174, "PBE0": 1.2, "ωB97M-V": 1.203, "Hartree–Fock": 1.238, "MP2": 1.194, "CCSD(T)": 1.202, "ZBL": 1.39, "Kr–C": 1.382, "Molière": 1.456}, "formulas'_errors_in_%_of_r²SCAN's_distance": {"ZBL": 16.8, "Kr–C": 16.1, "Molière": 22.3}, "of_the_methods_but_Hartree–Fock": {"spread_in_%_of_r²SCAN's_distance": 2.4, "against_ZBL": "all stop the atoms closer together"}}, {"energy_eV": 100, "distance_Å": {"r²SCAN": 0.945, "LDA": 0.94, "PBE0": 0.947, "ωB97M-V": 0.949, "Hartree–Fock": 0.96, "MP2": 0.944, "CCSD(T)": 0.949, "ZBL": 1.058, "Kr–C": 1.063, "Molière": 1.142}, "formulas'_errors_in_%_of_r²SCAN's_distance": {"ZBL": 11.9, "Kr–C": 12.4, "Molière": 20.9}, "of_the_methods_but_Hartree–Fock": {"spread_in_%_of_r²SCAN's_distance": 0.9, "against_ZBL": "all stop the atoms closer together"}}, {"energy_eV": 300, "distance_Å": {"r²SCAN": 0.727, "LDA": 0.725, "PBE0": 0.727, "ωB97M-V": 0.728, "Hartree–Fock": 0.728, "MP2": 0.727, "CCSD(T)": 0.727, "ZBL": 0.795, "Kr–C": 0.801, "Molière": 0.872}, "formulas'_errors_in_%_of_r²SCAN's_distance": {"ZBL": 9.4, "Kr–C": 10.3, "Molière": 20.0}, "of_the_methods_but_Hartree–Fock": {"spread_in_%_of_r²SCAN's_distance": 0.3, "against_ZBL": "all stop the atoms closer together"}}, {"energy_eV": 1000, "distance_Å": {"r²SCAN": 0.525, "LDA": 0.524, "PBE0": 0.525, "ωB97M-V": 0.525, "Hartree–Fock": 0.525, "MP2": 0.525, "CCSD(T)": 0.525, "ZBL": 0.553, "Kr–C": 0.559, "Molière": 0.602}, "formulas'_errors_in_%_of_r²SCAN's_distance": {"ZBL": 5.4, "Kr–C": 6.5, "Molière": 14.8}, "of_the_methods_but_Hartree–Fock": {"spread_in_%_of_r²SCAN's_distance": 0.2, "against_ZBL": "all stop the atoms closer together"}}, {"energy_eV": 3000, "distance_Å": {"r²SCAN": 0.3736, "LDA": 0.3731, "PBE0": 0.3735, "ωB97M-V": 0.3737, "Hartree–Fock": 0.3738, "MP2": 0.3738, "CCSD(T)": 0.3737, "ZBL": 0.3763, "Kr–C": 0.3799, "Molière": 0.394}, "formulas'_errors_in_%_of_r²SCAN's_distance": {"ZBL": 0.7, "Kr–C": 1.7, "Molière": 5.5}, "of_the_methods_but_Hartree–Fock": {"spread_in_%_of_r²SCAN's_distance": 0.2, "against_ZBL": "all stop the atoms closer together"}}]}, "momentum_transfer_cross_section": {"about": "The classical scattering integral of 1 − cos θ over the impact area, at that energy in the centre-of-mass frame, by our own quadrature. A calculated curve counts only where it's positive, so the pair's attraction is left out. The nuclear stopping is the energy that the moving atom loses to one at rest, integrated over the impact area, and so is that area times half its loss in a head-on collision. It's for the elements' mean masses, and leaves out electronic stopping.", "values": [{"energy_eV": 100, "area_Å²": {"r²SCAN": 3.26, "LDA": 3.22, "PBE0": 3.28, "ωB97M-V": 3.29, "MP2": 3.24, "CCSD(T)": 3.29, "ZBL": 4.16, "Kr–C": 4.19, "Molière": 4.77}, "formulas'_errors_in_%_of_r²SCAN's_area": {"ZBL": 27.5, "Kr–C": 28.4, "Molière": 46.3}, "nuclear_stopping": {"Fe on Cu": {"energy_in_the_laboratory_eV": 188, "eV_Å²": {"r²SCAN": 305.0, "ZBL": 389.0}}, "Cu on Fe": {"energy_in_the_laboratory_eV": 214, "eV_Å²": {"r²SCAN": 347.0, "ZBL": 443.0}}}}, {"energy_eV": 300, "area_Å²": {"r²SCAN": 2.01, "LDA": 2.0, "PBE0": 2.01, "ωB97M-V": 2.01, "MP2": 2.0, "CCSD(T)": 2.01, "ZBL": 2.42, "Kr–C": 2.46, "Molière": 2.9}, "formulas'_errors_in_%_of_r²SCAN's_area": {"ZBL": 20.8, "Kr–C": 22.7, "Molière": 44.4}, "nuclear_stopping": {"Fe on Cu": {"energy_in_the_laboratory_eV": 564, "eV_Å²": {"r²SCAN": 563.0, "ZBL": 680.0}}, "Cu on Fe": {"energy_in_the_laboratory_eV": 641, "eV_Å²": {"r²SCAN": 641.0, "ZBL": 774.0}}}}, {"energy_eV": 1000, "area_Å²": {"r²SCAN": 1.07, "LDA": 1.06, "PBE0": 1.07, "ωB97M-V": 1.07, "MP2": 1.07, "CCSD(T)": 1.07, "ZBL": 1.23, "Kr–C": 1.25, "Molière": 1.48}, "formulas'_errors_in_%_of_r²SCAN's_area": {"ZBL": 14.9, "Kr–C": 17.1, "Molière": 38.3}, "nuclear_stopping": {"Fe on Cu": {"energy_in_the_laboratory_eV": 1879, "eV_Å²": {"r²SCAN": 998.0, "ZBL": 1150.0}}, "Cu on Fe": {"energy_in_the_laboratory_eV": 2138, "eV_Å²": {"r²SCAN": 1140.0, "ZBL": 1300.0}}}}, {"energy_eV": 3000, "area_Å²": {"r²SCAN": 0.566, "LDA": 0.565, "PBE0": 0.566, "ωB97M-V": 0.566, "MP2": 0.567, "CCSD(T)": 0.566, "ZBL": 0.596, "Kr–C": 0.608, "Molière": 0.683}, "formulas'_errors_in_%_of_r²SCAN's_area": {"ZBL": 5.1, "Kr–C": 7.4, "Molière": 20.6}, "nuclear_stopping": {"Fe on Cu": {"energy_in_the_laboratory_eV": 5636, "eV_Å²": {"r²SCAN": 1590.0, "ZBL": 1670.0}}, "Cu on Fe": {"energy_in_the_laboratory_eV": 6414, "eV_Å²": {"r²SCAN": 1810.0, "ZBL": 1900.0}}}}]}, "electronic_states": {"about": "In r²SCAN. The screening is the energy as a share of the bare nuclei's repulsion. The spin is the excess of electrons with one spin over those with the other, or 2S. Where S² is well over S(S + 1), the determinant mixes several spin states, and its spin needn't be the true ground state's. Other methods' spins are given where their lowest configuration's differs. A dipole is positive if the second atom's end is. The next configuration's energy is over the lowest's, and is given only where one that was run lies within 1 eV. It has to differ in its numbers of σ, π, δ or φ electrons, or of doubly filled orbitals.", "values": [{"distance_Å": 0.25, "screening": 0.185, "electrons": "23 σ, 24 π, 8 δ", "spin": 1, "S²": 0.83, "highest_filled_level_eV": -6.6, "dipole_D": -0.94, "starts_tried": 13}, {"distance_Å": 0.3, "screening": 0.144, "electrons": "24 σ, 24 π, 7 δ", "spin": 1, "S²": 0.79, "highest_filled_level_eV": -4.46, "dipole_D": -2.85, "next_configuration_eV": 0.45, "starts_tried": 18}, {"distance_Å": 0.35, "screening": 0.115, "electrons": "23 σ, 24 π, 8 δ", "spin": 1, "S²": 0.76, "highest_filled_level_eV": -3.97, "dipole_D": -1.98, "next_configuration_eV": 0.91, "starts_tried": 12}, {"distance_Å": 0.4, "screening": 0.0915, "electrons": "25 σ, 24 π, 6 δ", "spin": 3, "S²": 3.76, "highest_filled_level_eV": -5.74, "dipole_D": -0.66, "spin_in_other_methods": {"LDA": 1}, "next_configuration_eV": 0.44, "starts_tried": 21}, {"distance_Å": 0.45, "screening": 0.0704, "electrons": "24 σ, 24 π, 7 δ", "spin": 1, "S²": 0.75, "highest_filled_level_eV": -5.02, "dipole_D": -1.77, "next_configuration_eV": 0.4, "starts_tried": 17}, {"distance_Å": 0.5, "screening": 0.0546, "electrons": "24 σ, 23 π, 8 δ", "spin": 1, "S²": 1.15, "highest_filled_level_eV": -4.68, "dipole_D": -1.4, "spin_in_other_methods": {"PBE0": 3, "Hartree–Fock": 3, "MP2": 3, "CCSD(T)": 3}, "next_configuration_eV": 0.02, "starts_tried": 20}, {"distance_Å": 0.6, "screening": 0.034, "electrons": "25 σ, 22 π, 8 δ", "spin": 3, "S²": 3.75, "highest_filled_level_eV": -4.7, "dipole_D": -0.37, "next_configuration_eV": 0.48, "starts_tried": 13}, {"distance_Å": 0.7, "screening": 0.0223, "electrons": "25 σ, 22 π, 8 δ", "spin": 3, "S²": 3.75, "highest_filled_level_eV": -4.87, "dipole_D": -0.53, "next_configuration_eV": 0.62, "starts_tried": 11}, {"distance_Å": 0.8, "screening": 0.0152, "electrons": "25 σ, 22 π, 8 δ", "spin": 3, "S²": 3.75, "highest_filled_level_eV": -5.06, "dipole_D": -0.85, "next_configuration_eV": 0.81, "starts_tried": 13}, {"distance_Å": 0.9, "screening": 0.0104, "electrons": "25 σ, 22 π, 8 δ", "spin": 3, "S²": 3.75, "highest_filled_level_eV": -4.83, "dipole_D": -1.13, "next_configuration_eV": 0.69, "starts_tried": 16}, {"distance_Å": 1.0, "screening": 0.00701, "electrons": "25 σ, 22 π, 8 δ", "spin": 3, "S²": 3.76, "highest_filled_level_eV": -4.29, "dipole_D": -0.6, "spin_in_other_methods": {"MP2": 1}, "next_configuration_eV": 0.45, "starts_tried": 19}, {"distance_Å": 1.1, "screening": 0.00469, "electrons": "25 σ, 22 π, 8 δ", "spin": 3, "S²": 3.76, "highest_filled_level_eV": -4.07, "dipole_D": -0.14, "spin_in_other_methods": {"LDA": 1, "MP2": 1}, "next_configuration_eV": 0.37, "starts_tried": 21}, {"distance_Å": 1.2, "screening": 0.00317, "electrons": "25 σ, 22 π, 8 δ", "spin": 3, "S²": 3.76, "highest_filled_level_eV": -3.99, "dipole_D": -0.25, "spin_in_other_methods": {"LDA": 1, "Hartree–Fock": 5}, "next_configuration_eV": 0.12, "starts_tried": 19}, {"distance_Å": 1.3, "screening": 0.00212, "electrons": "26 σ, 22 π, 7 δ", "spin": 5, "S²": 8.77, "highest_filled_level_eV": -3.85, "dipole_D": 0.05, "spin_in_other_methods": {"LDA": 3, "MP2": 3}, "next_configuration_eV": 0.05, "starts_tried": 20}, {"distance_Å": 1.4, "screening": 0.00133, "electrons": "26 σ, 22 π, 7 δ", "spin": 5, "S²": 8.78, "highest_filled_level_eV": -3.94, "dipole_D": -0.02, "spin_in_other_methods": {"LDA": 3}, "next_configuration_eV": 0.16, "starts_tried": 33}, {"distance_Å": 1.5, "screening": 0.000799, "electrons": "26 σ, 22 π, 7 δ", "spin": 5, "S²": 8.78, "highest_filled_level_eV": -4.0, "dipole_D": -0.1, "spin_in_other_methods": {"LDA": 3}, "next_configuration_eV": 0.16, "starts_tried": 29}, {"distance_Å": 1.6, "screening": 0.000424, "electrons": "26 σ, 22 π, 7 δ", "spin": 5, "S²": 8.78, "highest_filled_level_eV": -4.05, "dipole_D": -0.19, "spin_in_other_methods": {"LDA": 3, "MP2": 3}, "next_configuration_eV": 0.15, "starts_tried": 30}, {"distance_Å": 1.8, "screening": -2.94e-05, "electrons": "26 σ, 22 π, 7 δ", "spin": 5, "S²": 8.79, "highest_filled_level_eV": -4.16, "dipole_D": -0.38, "spin_in_other_methods": {"LDA": 3, "ωB97M-V": 3, "MP2": 3}, "next_configuration_eV": 0.13, "starts_tried": 28}, {"distance_Å": 2.0, "screening": -0.000253, "electrons": "26 σ, 22 π, 7 δ", "spin": 5, "S²": 8.79, "highest_filled_level_eV": -4.26, "dipole_D": -0.58, "spin_in_other_methods": {"LDA": 3, "ωB97M-V": 3, "MP2": 3}, "next_configuration_eV": 0.13, "starts_tried": 26}]}, "convergence_with_the_basis": [{"distance_Å": 0.4, "r²SCAN_eV": {"double_zeta": 2531.5, "triple_zeta": 2482.5, "quadruple_zeta": 2480.0}, "triple_over_quadruple_in_%": 0.1}, {"distance_Å": 0.7, "r²SCAN_eV": {"double_zeta": 354.5, "triple_zeta": 346.3, "quadruple_zeta": 345.5}, "triple_over_quadruple_in_%": 0.2}, {"distance_Å": 1.2, "r²SCAN_eV": {"double_zeta": 29.16, "triple_zeta": 28.68, "quadruple_zeta": 28.64}, "triple_over_quadruple_in_%": 0.2}, {"distance_Å": 1.6, "r²SCAN_eV": {"double_zeta": 2.927, "triple_zeta": 2.878, "quadruple_zeta": 2.866}, "triple_over_quadruple_in_%": 0.4}], "against_VASP": {"about": "How close VASP's PAW files can come. These are other runs than those above: r²SCAN without spin and with Fermi smearing of 0.3 eV, for the pair and its atoms, so that both codes treat spin and occupations alike. The values are free energies. VASP had its PBE-made files, a cubic box of 11 Å and the stated cutoff. Its error is against PySCF with all electrons, and includes those of its frozen cores, its overlapping spheres, its cutoff and its box, and that of PySCF's basis. The box's reached 3.5% in tests with Cs, at 3 eV. VASP's error is given as a percentage only where the all-electron repulsion is over 3 eV. A null is a run that didn't converge or finish, as VASP's may not where its spheres overlap far.", "values": [{"distance_Å": 0.9, "all_electrons_eV": 122.6, "VASP_eV": {"Fe and Cu at 400 eV": 61.71, "Fe_pv and Cu_pv at 400 eV": 119.7, "Fe_sv_GW and Cu_sv_GW at 900 eV": 160.5}, "error_in_%": {"Fe and Cu at 400 eV": -49.6, "Fe_pv and Cu_pv at 400 eV": -2.4, "Fe_sv_GW and Cu_sv_GW at 900 eV": 31.0}}, {"distance_Å": 1.0, "all_electrons_eV": 73.23, "VASP_eV": {"Fe and Cu at 400 eV": 34.41, "Fe_pv and Cu_pv at 400 eV": 65.18, "Fe_sv_GW and Cu_sv_GW at 900 eV": 87.37}, "error_in_%": {"Fe and Cu at 400 eV": -53.0, "Fe_pv and Cu_pv at 400 eV": -11.0, "Fe_sv_GW and Cu_sv_GW at 900 eV": 19.3}}, {"distance_Å": 1.1, "all_electrons_eV": 43.45, "VASP_eV": {"Fe and Cu at 400 eV": 20.43, "Fe_pv and Cu_pv at 400 eV": 38.81, "Fe_sv_GW and Cu_sv_GW at 900 eV": 48.62}, "error_in_%": {"Fe and Cu at 400 eV": -53.0, "Fe_pv and Cu_pv at 400 eV": -10.7, "Fe_sv_GW and Cu_sv_GW at 900 eV": 11.9}}, {"distance_Å": 1.2, "all_electrons_eV": 25.71, "VASP_eV": {"Fe and Cu at 400 eV": 13.01, "Fe_pv and Cu_pv at 400 eV": 24.82, "Fe_sv_GW and Cu_sv_GW at 900 eV": 27.26}, "error_in_%": {"Fe and Cu at 400 eV": -49.4, "Fe_pv and Cu_pv at 400 eV": -3.5, "Fe_sv_GW and Cu_sv_GW at 900 eV": 6.1}}, {"distance_Å": 1.3, "all_electrons_eV": 15.0, "VASP_eV": {"Fe and Cu at 400 eV": 8.629, "Fe_pv and Cu_pv at 400 eV": 16.08, "Fe_sv_GW and Cu_sv_GW at 900 eV": 15.38}, "error_in_%": {"Fe and Cu at 400 eV": -42.5, "Fe_pv and Cu_pv at 400 eV": 7.2, "Fe_sv_GW and Cu_sv_GW at 900 eV": 2.5}}, {"distance_Å": 1.4, "all_electrons_eV": 8.374, "VASP_eV": {"Fe and Cu at 400 eV": 5.596, "Fe_pv and Cu_pv at 400 eV": 9.757, "Fe_sv_GW and Cu_sv_GW at 900 eV": 8.474}, "error_in_%": {"Fe and Cu at 400 eV": -33.2, "Fe_pv and Cu_pv at 400 eV": 16.5, "Fe_sv_GW and Cu_sv_GW at 900 eV": 1.2}}, {"distance_Å": 1.5, "all_electrons_eV": 4.172, "VASP_eV": {"Fe and Cu at 400 eV": 3.213, "Fe_pv and Cu_pv at 400 eV": 5.123, "Fe_sv_GW and Cu_sv_GW at 900 eV": 4.215}, "error_in_%": {"Fe and Cu at 400 eV": -23.0, "Fe_pv and Cu_pv at 400 eV": 22.8, "Fe_sv_GW and Cu_sv_GW at 900 eV": 1.0}}, {"distance_Å": 1.6, "all_electrons_eV": 1.477, "VASP_eV": {"Fe and Cu at 400 eV": 1.253, "Fe_pv and Cu_pv at 400 eV": 1.94, "Fe_sv_GW and Cu_sv_GW at 900 eV": 1.498}}, {"distance_Å": 1.8, "all_electrons_eV": -1.302, "VASP_eV": {"Fe and Cu at 400 eV": -1.266, "Fe_pv and Cu_pv at 400 eV": -1.221, "Fe_sv_GW and Cu_sv_GW at 900 eV": -1.3}}, {"distance_Å": 2.0, "all_electrons_eV": -2.27, "VASP_eV": {"Fe and Cu at 400 eV": -2.238, "Fe_pv and Cu_pv at 400 eV": -2.245, "Fe_sv_GW and Cu_sv_GW at 900 eV": -2.27}}, {"distance_Å": 2.2, "all_electrons_eV": -2.439, "VASP_eV": {"Fe and Cu at 400 eV": -2.412, "Fe_pv and Cu_pv at 400 eV": -2.42, "Fe_sv_GW and Cu_sv_GW at 900 eV": -2.436}}]}, "notes_on_the_results": {"doubts": ["At 1 Å a coupled-cluster amplitude is over 0.25, so one determinant describes the pair poorly, and MP2 and CCSD(T) are less sure there."]}, "run_times": ["a free atom's levels in PySCF, in r²SCAN and then Hartree–Fock, to choose its frozen core, 2 runs (1 atoms): 3 to 9 s each on 16 vCPUs (AMD EPYC).", "all-electron runs of a free atom in PySCF: a search of its configurations in r²SCAN, and then LDA, PBE0, ωB97M-V, Hartree–Fock, MP2 and CCSD(T), 2 runs (1 atoms): 32 to 110 s each on 16 vCPUs (AMD EPYC, Intel Xeon).", "all-electron runs of the pair at each distance in PySCF: a search of its configurations in r²SCAN, and then LDA, PBE0, ωB97M-V, Hartree–Fock, MP2 and CCSD(T) (2 atoms): 6,092 s on 32 vCPUs (Intel Xeon).", "a search of the pair's configurations, in all-electron Hartree–Fock in PySCF (2 atoms): 3,453 s on 16 vCPUs (Intel Xeon).", "all-electron runs of a free atom in PySCF, from each high-spin filling of its s and d orbitals: r²SCAN, LDA, PBE0, ωB97M-V, Hartree–Fock, MP2 and CCSD(T), 2 runs (1 atoms): 25 to 98 s each on 16 vCPUs (AMD EPYC, Intel Xeon).", "all-electron r²SCAN single points without spin in PySCF, of the pair and its atoms (2 atoms): 337 s on 16 vCPUs (Intel Xeon)."]}